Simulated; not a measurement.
{"formula": "Fr2TlGaF6", "space_group": "Fm-3m", "property": "effective masses", "method": {"name": "r²SCAN without spin–orbit coupling or phonons, as the bare bands' conductivity masses, averaged over each edge's carriers at 300 K", "program": "The DFT code and BoltzTraP2 26.3.1", "known_error": "Without spin–orbit coupling, masses in compounds of Tl, Pb, Bi, Po or At can be far off, and in our tests on two lead chalcogenides were about four times the measured ones or more."}, "notes": ["The distance to the next band is the least at one k-point, among the states within 0.1 eV of the edge.", "Spin–orbit coupling on its heavy atoms can change the masses markedly.", "Coordinates of k are in the reciprocal axes of the conventional cell.", "The remaining notes are on the crystal's structure and ground state.", "Nearly all the compounds of Fr from which the hull is built are copies of like elements' compounds, so a missing competing phase is likelier than usual.", "Without spin–orbit coupling, the gap in r²SCAN of a halide of Tl or Pb is typically about 10% too narrow.", "With spin–orbit coupling a gap in r²SCAN is usually too narrow, so it needn't be nearer the real one than the gap without."], "caution": "Some of these results are doubtful; see the notes after them.", "structure": {"cell": {"a": 9.243}, "sites": [["Fr", "8c", 0.25, 0.25, 0.25], ["Tl", "4a", 0, 0, 0], ["Ga", "4b", 0.5, 0.5, 0.5], ["F", "24e", 0.2937, 0, 0]], "relaxed_in": "r²SCAN", "starting_structure": "a guess, made by putting other elements into another crystal's structure, with its cell estimated from like compounds, by learned potentials and a fit to DFT's volumes"}, "values": {"electron_mass_mₑ": 1.4, "electron_density_of_states_mass_mₑ": 5.8, "effective_density_of_conduction_states_at_300_K_per_cm3": 3.5e+20, "conduction_bottom_at": "near k = (0.36, 0.36, 0.36)", "distance_to_the_next_conduction_band_eV": 0.55, "hole_mass_mₑ": 1.4, "hole_density_of_states_mass_mₑ": 3.7, "effective_density_of_valence_states_at_300_K_per_cm3": 1.8e+20, "valence_top_at": "X", "distance_to_the_next_valence_band_eV": 1.37}, "ground_state": {"method": "r²SCAN", "program": "dft", "energy_above_hull_meV_per_atom": 0, "magnetic_order": "none"}, "notes_on_the_results": {"notes": ["With spin–orbit coupling the conduction bottom is at Γ, so the electrons' masses may differ from these."]}, "run_times": {"this_property": ["r²SCAN single point with band energies (10 atoms, 4×4×4 k-mesh, bands at 20 k-points): 13 s on 4 vCPUs (Intel Xeon).", "r²SCAN single point with band energies, 4 runs (10 atoms, 4×4×4 k-mesh): from 21 s (bands at 124 k-points) to 41 s (bands at 320 k-points) on 16 vCPUs (Intel Xeon), summing to 2.0 min.", "BoltzTraP2, band interpolation and Boltzmann transport (10 atoms, 4 bands, 356 irreducible k-points): 5 s on 4 vCPUs (AMD EPYC).", "Together these used 33 vCPU-minutes."]}}